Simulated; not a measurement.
{"pair": "Ca–Ti", "atomic_numbers": [20, 22], "series": ["Short-range repulsion between Ca and another atom", "Short-range repulsion between Ti and another atom"], "about": "The energy of two neutral atoms as they're pushed together, over that of the separate atoms in the same method. It sets how an ion scatters and slows in plasma etching, sputtering and implantation. Each value is that of the lowest electronic state found with the nuclei at rest. A real collision can be too fast to stay in that state, and can eject electrons, and in a solid the neighbours change the last few eV.", "method": "All-electron calculations in PySCF, spin-unrestricted, with scalar relativity (spin-free X2C), Gaussian nuclei, density fitting and no spin–orbit coupling. The basis is Dyall's uncontracted all-electron triple-zeta one, to which we added even-tempered diffuse functions, and d and f functions in its gaps. It has no counterpoise correction. Of the functionals, r²SCAN is the main one, and only ωB97M-V has a term for dispersion.", "search": "At each distance r²SCAN searched the spins and the numbers of filled σ, π, δ and φ orbitals, in the like double-zeta basis, with real orbitals and the symmetry C2v. It moved one electron at a time, tried the neighbouring distances' configurations and orbitals, and tried opposite spins on the two atoms. The other methods ranked up to twelve of its configurations within 2 eV of its lowest, in that basis. Its own lowest few and each of theirs were then run in the triple-zeta basis, where each method gives its lowest. They all start from r²SCAN's orbitals, so they can miss a state that it puts higher or lacks, as where Hartree–Fock would part the two spins further, or slide into another of the same symmetry. No solution's stability was tested, so one may be a saddle point, and too high. For each free atom, up to eight within 2 eV were run in every method. A d-block atom was also run from every high-spin filling of its s and d orbitals, and of their hybrids. Under about 100 eV, Hartree–Fock then made a like search of its own for the pair, and gives the lower of its two results. MP2 and CCSD(T) weren't run on that search's states.", "correlated_methods": "CCSD(T) is unrestricted MP2 in the triple-zeta basis, plus the difference between CCSD(T) and MP2 in the double-zeta one, without its highest empty orbitals. For the pair it's the lowest over the configurations that are lowest in r²SCAN, ωB97M-V or MP2. A run with an amplitude over 0.6 has broken down, and isn't counted, for the pair or for an atom. CCSD(T) also needs the same Hartree–Fock determinant in both bases. So under 100 eV it isn't given where a jump in the difference between their MP2 correlation energies suggests otherwise, as at about 0.2% of points. MP2 and CCSD(T) correlate the outer 22 of the 42 electrons, and are given only at distances where a gap still lies between those and the rest. In MP2 tests of four heavy pairs that freeze shallow shells, that raised the repulsion by up to 4% at 20 to 110 eV, and by up to 16% at a few eV.", "formulas": "ZBL, Kr–C and Molière aren't calculations of this pair. They're the general screened Coulomb formulas that simulators of sputtering and implantation use, with the last two on Firsov's screening length, as in SDTrimSP's manual (Mutzke et al., report IPP 2019-02).", "numerical_checks": "A sample of 89 pairs was searched again, about twice as widely. Atoms with open d shells are the hardest to search, and there is one such atom in 39 of those pairs, and two in 14. Of the sample's 1845 distances, the second search was over 0.05 eV lower at 5 (at worst by 0.08 eV, for Mg–La at 2.2 Å, or 4% of its energy of 2.11 eV), and the first at 4 (at worst by 0.12 eV, for Br–Zr at 2 Å, or 7.1% of its energy of -1.67 eV). At 24 test geometries of 12 pairs, a much finer grid, exact integrals on the same density, and dropping fewer nearly dependent functions each moved r²SCAN's repulsion by at most 0.004 eV, and at most 0.7%.", "lab_check": "This sort of pair hasn't been checked against measurements, which we have only for pairs of noble gases. Pairs of noble gases missed our check against 26 curves of 14 pairs, which were fitted to the scattering of fast beams between 1954 and 1974, and mostly come from one review (Leonas, Sov. Phys. Usp. 15, 266 (1973)). At the middles of those curves, from 0.4 to 78 eV, r²SCAN's closest approach is off by a mean 5.4% (the mark was 5%, the signed mean is +3.7% and the worst 13%), CCSD(T)'s by 5.4% and the ZBL formula's by 9.7%. In its changes between pairs, of a mean 0.61 Å, r²SCAN is off by 21% (the mark was a third), with the right sign in 219 of the 222 over 0.1 Å.", "doubts": ["CCSD(T) puts the free Ti atom's configuration that is lowest in r²SCAN 0.9 eV over another. So the two methods' curves end in unlike atoms, and r²SCAN's last few eV are less sure, as are the formulas' errors against them.", "Some of these results are doubtful; see the notes after them."], "free_atoms_in_r²SCAN": {"Ca": {"spin": 0, "highest_filled_level_eV": -3.83}, "Ti": {"spin": 4, "highest_filled_level_eV": -2.77, "spin_in_other_methods": {"PBE0": 2, "ωB97M-V": 2, "Hartree–Fock": 2, "MP2": 2, "CCSD(T)": 2}}}, "energies_eV": [{"distance_Å": 0.2, "r²SCAN": 8466.3, "LDA": 8447.1, "PBE0": 8462.7, "ωB97M-V": 8468.0, "Hartree–Fock": 8475.3, "ZBL": 8290.8, "Kr–C": 8457.3, "Molière": 8177.8}, {"distance_Å": 0.25, "r²SCAN": 5364.5, "LDA": 5348.8, "PBE0": 5362.7, "ωB97M-V": 5367.0, "Hartree–Fock": 5376.1, "MP2": 5373.0, "CCSD(T)": 5374.1, "ZBL": 5160.3, "Kr–C": 5335.7, "Molière": 5244.9}, {"distance_Å": 0.3, "r²SCAN": 3524.1, "LDA": 3511.6, "PBE0": 3522.7, "ωB97M-V": 3526.2, "Hartree–Fock": 3532.4, "MP2": 3529.0, "CCSD(T)": 3530.1, "ZBL": 3396.1, "Kr–C": 3560.7, "Molière": 3589.1}, {"distance_Å": 0.35, "r²SCAN": 2404.1, "LDA": 2392.5, "PBE0": 2403.6, "ωB97M-V": 2406.6, "Hartree–Fock": 2414.4, "MP2": 2406.2, "CCSD(T)": 2409.8, "ZBL": 2329.2, "Kr–C": 2472.0, "Molière": 2571.2}, {"distance_Å": 0.4, "r²SCAN": 1683.9, "LDA": 1673.3, "PBE0": 1683.4, "ωB97M-V": 1686.0, "Hartree–Fock": 1694.7, "MP2": 1686.3, "CCSD(T)": 1689.0, "ZBL": 1649.9, "Kr–C": 1768.1, "Molière": 1904.2}, {"distance_Å": 0.45, "r²SCAN": 1214.3, "LDA": 1204.8, "PBE0": 1213.8, "ωB97M-V": 1216.3, "Hartree–Fock": 1224.0, "MP2": 1216.9, "CCSD(T)": 1219.2, "ZBL": 1199.5, "Kr–C": 1294.8, "Molière": 1445.2}, {"distance_Å": 0.5, "r²SCAN": 903.0, "LDA": 894.7, "PBE0": 902.8, "ωB97M-V": 905.0, "Hartree–Fock": 912.3, "MP2": 905.6, "CCSD(T)": 907.8, "ZBL": 890.9, "Kr–C": 966.8, "Molière": 1117.2}, {"distance_Å": 0.6, "r²SCAN": 534.2, "LDA": 528.3, "PBE0": 534.3, "ωB97M-V": 535.9, "Hartree–Fock": 542.4, "MP2": 536.1, "CCSD(T)": 538.1, "ZBL": 517.2, "Kr–C": 565.0, "Molière": 694.2}, {"distance_Å": 0.7, "r²SCAN": 317.6, "LDA": 312.5, "PBE0": 317.5, "ωB97M-V": 318.7, "Hartree–Fock": 325.1, "MP2": 318.6, "CCSD(T)": 320.5, "ZBL": 316.2, "Kr–C": 346.9, "Molière": 447.0}, {"distance_Å": 0.8, "r²SCAN": 188.3, "LDA": 183.5, "PBE0": 188.8, "ωB97M-V": 190.1, "Hartree–Fock": 197.7, "MP2": 188.3, "CCSD(T)": 191.7, "ZBL": 200.9, "Kr–C": 221.3, "Molière": 294.7}, {"distance_Å": 0.9, "r²SCAN": 118.9, "LDA": 114.8, "PBE0": 119.3, "ωB97M-V": 120.4, "Hartree–Fock": 127.7, "MP2": 119.2, "CCSD(T)": 121.7, "ZBL": 131.5, "Kr–C": 145.4, "Molière": 197.7}, {"distance_Å": 1.0, "r²SCAN": 79.11, "LDA": 75.69, "PBE0": 79.42, "ωB97M-V": 80.69, "Hartree–Fock": 86.97, "MP2": 79.89, "CCSD(T)": 81.81, "ZBL": 88.11, "Kr–C": 97.84, "Molière": 134.4}, {"distance_Å": 1.1, "r²SCAN": 52.06, "LDA": 49.03, "PBE0": 52.42, "ωB97M-V": 53.64, "Hartree–Fock": 59.69, "MP2": 52.75, "CCSD(T)": 54.67, "ZBL": 60.25, "Kr–C": 67.04, "Molière": 92.27}, {"distance_Å": 1.2, "r²SCAN": 34.61, "LDA": 31.86, "PBE0": 35.02, "ωB97M-V": 36.19, "Hartree–Fock": 42.09, "MP2": 35.16, "CCSD(T)": 37.11, "ZBL": 41.92, "Kr–C": 46.6, "Molière": 63.9}, {"distance_Å": 1.3, "r²SCAN": 22.9, "LDA": 20.39, "PBE0": 23.35, "ωB97M-V": 24.46, "Hartree–Fock": 29.78, "MP2": 23.38, "CCSD(T)": 25.24, "ZBL": 29.62, "Kr–C": 32.77, "Molière": 44.56}, {"distance_Å": 1.4, "r²SCAN": 14.97, "LDA": 12.7, "PBE0": 15.47, "ωB97M-V": 16.5, "Hartree–Fock": 21.21, "MP2": 15.82, "CCSD(T)": 17.21, "ZBL": 21.22, "Kr–C": 23.26, "Molière": 31.26}, {"distance_Å": 1.5, "r²SCAN": 9.681, "LDA": 7.64, "PBE0": 10.21, "ωB97M-V": 11.18, "Hartree–Fock": 15.31, "MP2": 10.81, "CCSD(T)": 11.84, "ZBL": 15.41, "Kr–C": 16.64, "Molière": 22.04}, {"distance_Å": 1.6, "r²SCAN": 6.244, "LDA": 4.409, "PBE0": 6.805, "ωB97M-V": 7.699, "Hartree–Fock": 11.29, "MP2": 7.216, "CCSD(T)": 8.295, "ZBL": 11.32, "Kr–C": 11.98, "Molière": 15.61}, {"distance_Å": 1.8, "r²SCAN": 2.435, "LDA": 1.108, "PBE0": 3.017, "ωB97M-V": 3.826, "Hartree–Fock": 6.73, "MP2": 3.356, "CCSD(T)": 4.209, "ZBL": 6.313, "Kr–C": 6.295, "Molière": 7.92}, {"distance_Å": 2.0, "r²SCAN": 0.777, "LDA": -0.32, "PBE0": 1.363, "ωB97M-V": 2.163, "Hartree–Fock": 4.445, "MP2": 2.777, "CCSD(T)": 2.718, "ZBL": 3.657, "Kr–C": 3.36, "Molière": 4.069}, {"distance_Å": 2.2, "r²SCAN": -0.013, "LDA": -0.93, "PBE0": 0.554, "ωB97M-V": 1.338, "Hartree–Fock": 2.995, "MP2": 2.192, "CCSD(T)": 1.868, "ZBL": 2.187, "Kr–C": 1.814, "Molière": 2.111}, {"distance_Å": 2.4, "r²SCAN": -0.389, "LDA": -1.176, "PBE0": 0.147, "ωB97M-V": 0.947, "Hartree–Fock": 2.048, "MP2": 1.355, "CCSD(T)": 1.353, "ZBL": 1.342, "Kr–C": 0.988, "Molière": 1.105}], "closest_approach": {"about": "The turning point of a head-on collision with that energy in the centre-of-mass frame, by interpolating each method's energies.", "values": [{"energy_eV": 1, "distance_Å": {"r²SCAN": 1.962, "LDA": 1.811, "PBE0": 2.074, "ωB97M-V": 2.364, "ZBL": 2.525, "Kr–C": 2.396, "Molière": 2.431}, "formulas'_errors_in_%_of_r²SCAN's_distance": {"ZBL": 28.7, "Kr–C": 22.1, "Molière": 23.9}, "of_the_methods_but_Hartree–Fock": {"spread_in_%_of_r²SCAN's_distance": 28.2, "against_ZBL": "all stop the atoms closer together"}}, {"energy_eV": 3, "distance_Å": {"r²SCAN": 1.757, "LDA": 1.665, "PBE0": 1.801, "ωB97M-V": 1.881, "Hartree–Fock": 2.199, "MP2": 1.908, "CCSD(T)": 1.951, "ZBL": 2.076, "Kr–C": 2.037, "Molière": 2.093}, "formulas'_errors_in_%_of_r²SCAN's_distance": {"ZBL": 18.1, "Kr–C": 15.9, "Molière": 19.1}, "of_the_methods_but_Hartree–Fock": {"spread_in_%_of_r²SCAN's_distance": 16.3, "against_ZBL": "all stop the atoms closer together"}}, {"energy_eV": 10, "distance_Å": {"r²SCAN": 1.493, "LDA": 1.448, "PBE0": 1.505, "ωB97M-V": 1.529, "Hartree–Fock": 1.643, "MP2": 1.52, "CCSD(T)": 1.547, "ZBL": 1.641, "Kr–C": 1.655, "Molière": 1.731}, "formulas'_errors_in_%_of_r²SCAN's_distance": {"ZBL": 10.0, "Kr–C": 10.9, "Molière": 16.0}, "of_the_methods_but_Hartree–Fock": {"spread_in_%_of_r²SCAN's_distance": 6.6, "against_ZBL": "all stop the atoms closer together"}}, {"energy_eV": 30, "distance_Å": {"r²SCAN": 1.235, "LDA": 1.214, "PBE0": 1.238, "ωB97M-V": 1.248, "Hartree–Fock": 1.298, "MP2": 1.239, "CCSD(T)": 1.255, "ZBL": 1.296, "Kr–C": 1.326, "Molière": 1.412}, "formulas'_errors_in_%_of_r²SCAN's_distance": {"ZBL": 5.0, "Kr–C": 7.4, "Molière": 14.3}, "of_the_methods_but_Hartree–Fock": {"spread_in_%_of_r²SCAN's_distance": 3.3, "against_ZBL": "all stop the atoms closer together"}}, {"energy_eV": 100, "distance_Å": {"r²SCAN": 0.942, "LDA": 0.932, "PBE0": 0.943, "ωB97M-V": 0.946, "Hartree–Fock": 0.963, "MP2": 0.943, "CCSD(T)": 0.949, "ZBL": 0.968, "Kr–C": 0.994, "Molière": 1.078}, "formulas'_errors_in_%_of_r²SCAN's_distance": {"ZBL": 2.8, "Kr–C": 5.6, "Molière": 14.5}, "of_the_methods_but_Hartree–Fock": {"spread_in_%_of_r²SCAN's_distance": 1.7, "against_ZBL": "all stop the atoms closer together"}}, {"energy_eV": 300, "distance_Å": {"r²SCAN": 0.711, "LDA": 0.708, "PBE0": 0.711, "ωB97M-V": 0.712, "Hartree–Fock": 0.716, "MP2": 0.711, "CCSD(T)": 0.713, "ZBL": 0.711, "Kr–C": 0.732, "Molière": 0.796}, "formulas'_errors_in_%_of_r²SCAN's_distance": {"ZBL": 0.0, "Kr–C": 2.9, "Molière": 11.9}, "of_the_methods_but_Hartree–Fock": {"spread_in_%_of_r²SCAN's_distance": 0.7, "against_ZBL": "they disagree on the sign"}}, {"energy_eV": 1000, "distance_Å": {"r²SCAN": 0.4823, "LDA": 0.4808, "PBE0": 0.4822, "ωB97M-V": 0.4826, "Hartree–Fock": 0.4839, "MP2": 0.4827, "CCSD(T)": 0.4831, "ZBL": 0.4802, "Kr–C": 0.4941, "Molière": 0.522}, "formulas'_errors_in_%_of_r²SCAN's_distance": {"ZBL": -0.4, "Kr–C": 2.4, "Molière": 8.3}, "of_the_methods_but_Hartree–Fock": {"spread_in_%_of_r²SCAN's_distance": 0.5, "against_ZBL": "all stop the atoms farther apart"}}, {"energy_eV": 3000, "distance_Å": {"r²SCAN": 0.3206, "LDA": 0.32, "PBE0": 0.3205, "ωB97M-V": 0.3207, "Hartree–Fock": 0.3209, "MP2": 0.3207, "CCSD(T)": 0.3208, "ZBL": 0.3159, "Kr–C": 0.3229, "Molière": 0.3262}, "formulas'_errors_in_%_of_r²SCAN's_distance": {"ZBL": -1.4, "Kr–C": 0.7, "Molière": 1.7}, "of_the_methods_but_Hartree–Fock": {"spread_in_%_of_r²SCAN's_distance": 0.2, "against_ZBL": "all stop the atoms farther apart"}}]}, "momentum_transfer_cross_section": {"about": "The classical scattering integral of 1 − cos θ over the impact area, at that energy in the centre-of-mass frame, by our own quadrature. A calculated curve counts only where it's positive, so the pair's attraction is left out. The nuclear stopping is the energy that the moving atom loses to one at rest, integrated over the impact area, and so is that area times half its loss in a head-on collision. It's for the elements' mean masses, and leaves out electronic stopping.", "values": [{"energy_eV": 100, "area_Å²": {"r²SCAN": 3.35, "LDA": 3.28, "PBE0": 3.35, "ZBL": 3.54, "Kr–C": 3.73, "Molière": 4.34}, "formulas'_errors_in_%_of_r²SCAN's_area": {"ZBL": 5.7, "Kr–C": 11.6, "Molière": 29.8}, "nuclear_stopping": {"Ca on Ti": {"energy_in_the_laboratory_eV": 184, "eV_Å²": {"r²SCAN": 305.0, "ZBL": 322.0}}, "Ti on Ca": {"energy_in_the_laboratory_eV": 219, "eV_Å²": {"r²SCAN": 364.0, "ZBL": 385.0}}}}, {"energy_eV": 300, "area_Å²": {"r²SCAN": 1.93, "LDA": 1.9, "PBE0": 1.92, "ZBL": 1.98, "Kr–C": 2.1, "Molière": 2.49}, "formulas'_errors_in_%_of_r²SCAN's_area": {"ZBL": 2.8, "Kr–C": 8.8, "Molière": 29.2}, "nuclear_stopping": {"Ca on Ti": {"energy_in_the_laboratory_eV": 551, "eV_Å²": {"r²SCAN": 526.0, "ZBL": 541.0}}, "Ti on Ca": {"energy_in_the_laboratory_eV": 658, "eV_Å²": {"r²SCAN": 629.0, "ZBL": 646.0}}}}, {"energy_eV": 1000, "area_Å²": {"r²SCAN": 0.962, "LDA": 0.956, "PBE0": 0.962, "ZBL": 0.947, "Kr–C": 1.0, "Molière": 1.16}, "formulas'_errors_in_%_of_r²SCAN's_area": {"ZBL": -1.6, "Kr–C": 4.3, "Molière": 20.5}, "nuclear_stopping": {"Ca on Ti": {"energy_in_the_laboratory_eV": 1837, "eV_Å²": {"r²SCAN": 877.0, "ZBL": 863.0}}, "Ti on Ca": {"energy_in_the_laboratory_eV": 2194, "eV_Å²": {"r²SCAN": 1050.0, "ZBL": 1030.0}}}}, {"energy_eV": 3000, "area_Å²": {"r²SCAN": 0.443, "LDA": 0.441, "PBE0": 0.443, "ZBL": 0.434, "Kr–C": 0.457, "Molière": 0.49}, "formulas'_errors_in_%_of_r²SCAN's_area": {"ZBL": -2.1, "Kr–C": 3.2, "Molière": 10.5}, "nuclear_stopping": {"Ca on Ti": {"energy_in_the_laboratory_eV": 5512, "eV_Å²": {"r²SCAN": 1210.0, "ZBL": 1190.0}}, "Ti on Ca": {"energy_in_the_laboratory_eV": 6583, "eV_Å²": {"r²SCAN": 1450.0, "ZBL": 1420.0}}}}]}, "electronic_states": {"about": "In r²SCAN. The screening is the energy as a share of the bare nuclei's repulsion. The spin is the excess of electrons with one spin over those with the other, or 2S. Where S² is well over S(S + 1), the determinant mixes several spin states, and its spin needn't be the true ground state's. Other methods' spins are given where their lowest configuration's differs. A dipole is positive if the second atom's end is. The next configuration's energy is over the lowest's, and is given only where one that was run lies within 1 eV. It has to differ in its numbers of σ, π, δ or φ electrons, or of doubly filled orbitals.", "values": [{"distance_Å": 0.2, "screening": 0.267, "electrons": "18 σ, 20 π, 4 δ", "spin": 0, "S²": 0.0, "highest_filled_level_eV": -7.96, "dipole_D": -1.34, "starts_tried": 5}, {"distance_Å": 0.25, "screening": 0.212, "electrons": "20 σ, 18 π, 4 δ", "spin": 2, "S²": 2.02, "highest_filled_level_eV": -5.3, "dipole_D": -1.64, "starts_tried": 12}, {"distance_Å": 0.3, "screening": 0.167, "electrons": "20 σ, 18 π, 4 δ", "spin": 2, "S²": 2.01, "highest_filled_level_eV": -5.04, "dipole_D": -1.82, "next_configuration_eV": 0.97, "starts_tried": 13}, {"distance_Å": 0.35, "screening": 0.133, "electrons": "19 σ, 19 π, 4 δ", "spin": 2, "S²": 2.01, "highest_filled_level_eV": -4.23, "dipole_D": -1.26, "spin_in_other_methods": {"LDA": 0, "MP2": 0, "CCSD(T)": 0}, "next_configuration_eV": 0.13, "starts_tried": 11}, {"distance_Å": 0.4, "screening": 0.106, "electrons": "18 σ, 20 π, 4 δ", "spin": 0, "S²": 0.0, "highest_filled_level_eV": -4.69, "dipole_D": 0.37, "starts_tried": 7}, {"distance_Å": 0.45, "screening": 0.0862, "electrons": "18 σ, 20 π, 4 δ", "spin": 0, "S²": 0.0, "highest_filled_level_eV": -5.9, "dipole_D": 1.07, "starts_tried": 5}, {"distance_Å": 0.5, "screening": 0.0713, "electrons": "18 σ, 20 π, 4 δ", "spin": 0, "S²": 0.0, "highest_filled_level_eV": -6.78, "dipole_D": 1.25, "starts_tried": 5}, {"distance_Å": 0.6, "screening": 0.0506, "electrons": "18 σ, 20 π, 4 δ", "spin": 0, "S²": 0.0, "highest_filled_level_eV": -7.62, "dipole_D": 1.19, "starts_tried": 7}, {"distance_Å": 0.7, "screening": 0.0351, "electrons": "18 σ, 20 π, 4 δ", "spin": 0, "S²": 0.0, "highest_filled_level_eV": -6.4, "dipole_D": 1.11, "next_configuration_eV": 0.39, "starts_tried": 17}, {"distance_Å": 0.8, "screening": 0.0238, "electrons": "20 σ, 19 π, 3 δ", "spin": 2, "S²": 2.0, "highest_filled_level_eV": -4.89, "dipole_D": 0.81, "next_configuration_eV": 0.03, "starts_tried": 20}, {"distance_Å": 0.9, "screening": 0.0169, "electrons": "20 σ, 20 π, 2 δ", "spin": 0, "S²": 1.0, "highest_filled_level_eV": -4.97, "dipole_D": 0.73, "spin_in_other_methods": {"LDA": 2, "PBE0": 2, "ωB97M-V": 2, "Hartree–Fock": 2, "MP2": 2, "CCSD(T)": 2}, "next_configuration_eV": 0.09, "starts_tried": 26}, {"distance_Å": 1.0, "screening": 0.0125, "electrons": "22 σ, 18 π, 2 δ", "spin": 4, "S²": 6.01, "highest_filled_level_eV": -4.07, "dipole_D": 0.29, "next_configuration_eV": 0.78, "starts_tried": 21}, {"distance_Å": 1.1, "screening": 0.00904, "electrons": "22 σ, 18 π, 2 δ", "spin": 4, "S²": 6.01, "highest_filled_level_eV": -3.54, "dipole_D": 0.45, "next_configuration_eV": 0.9, "starts_tried": 20}, {"distance_Å": 1.2, "screening": 0.00655, "electrons": "22 σ, 18 π, 2 δ", "spin": 4, "S²": 6.01, "highest_filled_level_eV": -2.85, "dipole_D": 0.2, "next_configuration_eV": 0.61, "starts_tried": 23}, {"distance_Å": 1.3, "screening": 0.0047, "electrons": "22 σ, 18 π, 2 δ", "spin": 4, "S²": 6.01, "highest_filled_level_eV": -2.43, "dipole_D": -0.17, "next_configuration_eV": 0.47, "starts_tried": 22}, {"distance_Å": 1.4, "screening": 0.00331, "electrons": "22 σ, 18 π, 2 δ", "spin": 4, "S²": 6.01, "highest_filled_level_eV": -2.2, "dipole_D": -0.58, "next_configuration_eV": 0.4, "starts_tried": 22}, {"distance_Å": 1.5, "screening": 0.00229, "electrons": "22 σ, 18 π, 2 δ", "spin": 4, "S²": 6.02, "highest_filled_level_eV": -2.11, "dipole_D": -0.99, "next_configuration_eV": 0.33, "starts_tried": 20}, {"distance_Å": 1.6, "screening": 0.00158, "electrons": "22 σ, 18 π, 2 δ", "spin": 4, "S²": 6.04, "highest_filled_level_eV": -2.11, "dipole_D": -1.33, "spin_in_other_methods": {"MP2": 0, "CCSD(T)": 0}, "next_configuration_eV": 0.09, "starts_tried": 24}, {"distance_Å": 1.8, "screening": 0.000692, "electrons": "23 σ, 18 π, 1 δ", "spin": 4, "S²": 6.05, "highest_filled_level_eV": -3.0, "dipole_D": -2.9, "spin_in_other_methods": {"ωB97M-V": 0, "MP2": 0, "CCSD(T)": 0}, "next_configuration_eV": 0.32, "starts_tried": 19}, {"distance_Å": 2.0, "screening": 0.000245, "electrons": "23 σ, 18 π, 1 δ", "spin": 4, "S²": 6.16, "highest_filled_level_eV": -3.23, "dipole_D": -2.15, "spin_in_other_methods": {"Hartree–Fock": 2}, "next_configuration_eV": 0.67, "starts_tried": 17}, {"distance_Å": 2.2, "screening": -4.52e-06, "electrons": "23 σ, 18 π, 1 δ", "spin": 4, "S²": 6.3, "highest_filled_level_eV": -3.24, "dipole_D": -0.77, "next_configuration_eV": 0.48, "starts_tried": 21}, {"distance_Å": 2.4, "screening": -0.000147, "electrons": "23 σ, 18 π, 1 δ", "spin": 4, "S²": 6.39, "highest_filled_level_eV": -3.08, "dipole_D": 0.22, "spin_in_other_methods": {"MP2": 2, "CCSD(T)": 2}, "next_configuration_eV": 0.39, "starts_tried": 26}]}, "convergence_with_the_basis": [{"distance_Å": 0.3, "r²SCAN_eV": {"double_zeta": 3557.5, "triple_zeta": 3524.1, "quadruple_zeta": 3522.3}, "triple_over_quadruple_in_%": 0.1}, {"distance_Å": 0.7, "r²SCAN_eV": {"double_zeta": 327.3, "triple_zeta": 317.6, "quadruple_zeta": 317.0}, "triple_over_quadruple_in_%": 0.2}, {"distance_Å": 1.2, "r²SCAN_eV": {"double_zeta": 35.66, "triple_zeta": 34.61, "quadruple_zeta": 34.47}, "triple_over_quadruple_in_%": 0.4}, {"distance_Å": 1.8, "r²SCAN_eV": {"double_zeta": 2.571, "triple_zeta": 2.435, "quadruple_zeta": 2.423}, "triple_over_quadruple_in_%": 0.5}], "against_VASP": {"about": "How close VASP's PAW files can come. These are other runs than those above: r²SCAN without spin and with Fermi smearing of 0.3 eV, for the pair and its atoms, so that both codes treat spin and occupations alike. The values are free energies. VASP had its PBE-made files, a cubic box of 11 Å and the stated cutoff. Its error is against PySCF with all electrons, and includes those of its frozen cores, its overlapping spheres, its cutoff and its box, and that of PySCF's basis. The box's reached 3.5% in tests with Cs, at 3 eV. VASP's error is given as a percentage only where the all-electron repulsion is over 3 eV. A null is a run that didn't converge or finish, as VASP's may not where its spheres overlap far.", "values": [{"distance_Å": 0.8, "all_electrons_eV": 187.2, "VASP_eV": {"Ca_pv and Ti at 400 eV": 106.7, "Ca_sv and Ti_pv at 400 eV": 227.6, "Ca_sv_GW and Ti_sv_GW at 900 eV": 226.9}, "error_in_%": {"Ca_pv and Ti at 400 eV": -43.0, "Ca_sv and Ti_pv at 400 eV": 21.6, "Ca_sv_GW and Ti_sv_GW at 900 eV": 21.2}}, {"distance_Å": 0.9, "all_electrons_eV": 117.9, "VASP_eV": {"Ca_pv and Ti at 400 eV": 69.59, "Ca_sv and Ti_pv at 400 eV": 143.5, "Ca_sv_GW and Ti_sv_GW at 900 eV": 144.4}, "error_in_%": {"Ca_pv and Ti at 400 eV": -41.0, "Ca_sv and Ti_pv at 400 eV": 21.7, "Ca_sv_GW and Ti_sv_GW at 900 eV": 22.5}}, {"distance_Å": 1.0, "all_electrons_eV": 78.94, "VASP_eV": {"Ca_pv and Ti at 400 eV": 45.56, "Ca_sv and Ti_pv at 400 eV": 97.81, "Ca_sv_GW and Ti_sv_GW at 900 eV": 92.62}, "error_in_%": {"Ca_pv and Ti at 400 eV": -42.3, "Ca_sv and Ti_pv at 400 eV": 23.9, "Ca_sv_GW and Ti_sv_GW at 900 eV": 17.3}}, {"distance_Å": 1.1, "all_electrons_eV": 51.72, "VASP_eV": {"Ca_pv and Ti at 400 eV": 30.61, "Ca_sv and Ti_pv at 400 eV": 68.8, "Ca_sv_GW and Ti_sv_GW at 900 eV": 58.72}, "error_in_%": {"Ca_pv and Ti at 400 eV": -40.8, "Ca_sv and Ti_pv at 400 eV": 33.0, "Ca_sv_GW and Ti_sv_GW at 900 eV": 13.5}}, {"distance_Å": 1.2, "all_electrons_eV": 34.09, "VASP_eV": {"Ca_pv and Ti at 400 eV": 21.49, "Ca_sv and Ti_pv at 400 eV": 45.9, "Ca_sv_GW and Ti_sv_GW at 900 eV": 37.04}, "error_in_%": {"Ca_pv and Ti at 400 eV": -37.0, "Ca_sv and Ti_pv at 400 eV": 34.6, "Ca_sv_GW and Ti_sv_GW at 900 eV": 8.6}}, {"distance_Å": 1.3, "all_electrons_eV": 22.29, "VASP_eV": {"Ca_pv and Ti at 400 eV": 15.57, "Ca_sv and Ti_pv at 400 eV": 29.0, "Ca_sv_GW and Ti_sv_GW at 900 eV": 23.32}, "error_in_%": {"Ca_pv and Ti at 400 eV": -30.1, "Ca_sv and Ti_pv at 400 eV": 30.1, "Ca_sv_GW and Ti_sv_GW at 900 eV": 4.6}}, {"distance_Å": 1.4, "all_electrons_eV": 14.31, "VASP_eV": {"Ca_pv and Ti at 400 eV": 11.1, "Ca_sv and Ti_pv at 400 eV": 17.68, "Ca_sv_GW and Ti_sv_GW at 900 eV": 14.56}, "error_in_%": {"Ca_pv and Ti at 400 eV": -22.4, "Ca_sv and Ti_pv at 400 eV": 23.5, "Ca_sv_GW and Ti_sv_GW at 900 eV": 1.7}}, {"distance_Å": 1.5, "all_electrons_eV": 8.954, "VASP_eV": {"Ca_pv and Ti at 400 eV": 7.544, "Ca_sv and Ti_pv at 400 eV": 10.54, "Ca_sv_GW and Ti_sv_GW at 900 eV": 8.949}, "error_in_%": {"Ca_pv and Ti at 400 eV": -15.7, "Ca_sv and Ti_pv at 400 eV": 17.7, "Ca_sv_GW and Ti_sv_GW at 900 eV": -0.1}}, {"distance_Å": 1.6, "all_electrons_eV": 5.409, "VASP_eV": {"Ca_pv and Ti at 400 eV": 4.887, "Ca_sv and Ti_pv at 400 eV": 6.201, "Ca_sv_GW and Ti_sv_GW at 900 eV": 5.357}, "error_in_%": {"Ca_pv and Ti at 400 eV": -9.7, "Ca_sv and Ti_pv at 400 eV": 14.6, "Ca_sv_GW and Ti_sv_GW at 900 eV": -1.0}}, {"distance_Å": 1.8, "all_electrons_eV": 1.685, "VASP_eV": {"Ca_pv and Ti at 400 eV": 1.743, "Ca_sv and Ti_pv at 400 eV": 2.031, "Ca_sv_GW and Ti_sv_GW at 900 eV": 1.656}}, {"distance_Å": 2.0, "all_electrons_eV": 0.27, "VASP_eV": {"Ca_pv and Ti at 400 eV": 0.385, "Ca_sv and Ti_pv at 400 eV": 0.453, "Ca_sv_GW and Ti_sv_GW at 900 eV": 0.253}}]}, "notes_on_the_results": {"doubts": ["At 2, 2.2 Å a coupled-cluster amplitude is over 0.25, so one determinant describes the pair poorly, and MP2 and CCSD(T) are less sure there."]}, "run_times": ["a free atom's levels in PySCF, in r²SCAN and then Hartree–Fock, to choose its frozen core, 2 runs (1 atoms): 3 to 5 s each on 16 vCPUs (AMD EPYC).", "all-electron runs of a free atom in PySCF: a search of its configurations in r²SCAN, and then LDA, PBE0, ωB97M-V, Hartree–Fock, MP2 and CCSD(T), 2 runs (1 atoms): 25 to 135 s each on 16 vCPUs (AMD EPYC).", "all-electron runs of the pair at each distance in PySCF: a search of its configurations in r²SCAN, and then LDA, PBE0, ωB97M-V, Hartree–Fock, MP2 and CCSD(T) (2 atoms): 3,075 s on 16 vCPUs (AMD EPYC).", "a search of the pair's configurations, in all-electron Hartree–Fock in PySCF (2 atoms): 1,200 s on 16 vCPUs (AMD EPYC).", "all-electron runs of a free atom in PySCF, from each high-spin filling of its s and d orbitals: r²SCAN, LDA, PBE0, ωB97M-V, Hartree–Fock, MP2 and CCSD(T) (1 atoms): 83 s on 16 vCPUs (Intel Xeon).", "all-electron r²SCAN single points without spin in PySCF, of the pair and its atoms (2 atoms): 89 s on 16 vCPUs (AMD EPYC)."]}